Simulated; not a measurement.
{"series": "Ni adatoms at steps of Ni", "what_changes": "the step", "about": "These values are gathered from the members' own records, and the series may have further members that aren't given here. A pair of members is compared in the methods that have both. The methods disagree on it if two put it in opposite orders, each by more than any stated margin, and it's otherwise too close to tell if one is within that margin. Signs are counted likewise. A percentage is null where the mean size is within the margin. Agreement between methods doesn't show that they're right.", "quantities": [{"quantity": "barrier for hopping along the step's foot, in eV", "methods_and_checks": ["Plane-wave PAW in the DFT code. Sites and paths were searched on a learned potential that was corrected to each member's first method, and were converged in every semilocal one, while any hybrid's values are single points. The steps lie only four to six rows apart, and wider terraces weren't tried. That, the slab's thinness and its k-mesh can each move a small value by a large part of itself. A barrier for hopping is the highest saddle on the lowest route that was found from the adatom's lowest site to a copy of it, less that site's energy. Against 5 measured barriers along steps, r²SCAN+rVV10's median error is 35% (0.27 eV), and against 10 measured Ehrlich–Schwoebel barriers it is 0.15 eV (120% of their mean size), with 0.68 eV the worst. PBEsol's are 39% and 136%, and RPBE's 30% and 98%. Always guessing the median measured value would err by 18% and 0.05 eV (44%), so both miss our marks. It was noticed afterwards that one measured descent probably counts from a trap at the step's brink. Counted so, r²SCAN+rVV10's median error falls to 0.10 eV (85%), which still misses. Real steps have kinks, at which descent can be easier."], "members": [{"member": "a B step (with a triangular microfacet) of Ni(111)", "RPBE": 0.362, "r²SCAN+rVV10": 0.413}, {"member": "a close-packed step of Ni(100)", "RPBE": 0.404, "r²SCAN+rVV10": 0.515}, {"member": "an A step (with a square microfacet) of Ni(111)", "RPBE": 0.413, "r²SCAN+rVV10": 0.495}], "agreement": {"margin": 0.02, "r²SCAN+rVV10 against RPBE": {"on_each_member's_sign": {"agree": 3, "disagree": 0}, "on_each_pair's_order": {"agree": 2, "disagree": 0, "too_close_to_tell": 1}, "mean_difference": 0.0813, "mean_absolute_difference_as_percent_of_the_mean_size": 20.7, "mean_absolute_difference_in_changes_between_members_as_percent_of_their_mean_size": 117.6}}}, {"quantity": "Ehrlich–Schwoebel barrier, by a hop, in eV", "methods_and_checks": ["Plane-wave PAW in the DFT code. Sites and paths were searched on a learned potential that was corrected to each member's first method, and were converged in every semilocal one, while any hybrid's values are single points. The steps lie only four to six rows apart, and wider terraces weren't tried. That, the slab's thinness and its k-mesh can each move a small value by a large part of itself. An Ehrlich–Schwoebel barrier is the descent's saddle less that of the terrace's hop. Against 5 measured barriers along steps, r²SCAN+rVV10's median error is 35% (0.27 eV), and against 10 measured Ehrlich–Schwoebel barriers it is 0.15 eV (120% of their mean size), with 0.68 eV the worst. PBEsol's are 39% and 136%, and RPBE's 30% and 98%. Always guessing the median measured value would err by 18% and 0.05 eV (44%), so both miss our marks. It was noticed afterwards that one measured descent probably counts from a trap at the step's brink. Counted so, r²SCAN+rVV10's median error falls to 0.10 eV (85%), which still misses. Real steps have kinks, at which descent can be easier."], "members": [{"member": "a B step (with a triangular microfacet) of Ni(111)", "RPBE": 0.535, "r²SCAN+rVV10": 0.589}, {"member": "a close-packed step of Ni(100)", "RPBE": 0.268, "r²SCAN+rVV10": 0.57}, {"member": "an A step (with a square microfacet) of Ni(111)", "RPBE": 0.478, "r²SCAN+rVV10": 0.55}], "agreement": {"margin": 0.02, "r²SCAN+rVV10 against RPBE": {"on_each_member's_sign": {"agree": 3, "disagree": 0}, "on_each_pair's_order": {"agree": 1, "disagree": 0, "too_close_to_tell": 2}, "mean_difference": 0.143, "mean_absolute_difference_as_percent_of_the_mean_size": 33.4, "mean_absolute_difference_in_changes_between_members_as_percent_of_their_mean_size": 92.9}}}, {"quantity": "Ehrlich–Schwoebel barrier, by exchange, in eV", "methods_and_checks": ["Plane-wave PAW in the DFT code. Sites and paths were searched on a learned potential that was corrected to each member's first method, and were converged in every semilocal one, while any hybrid's values are single points. The steps lie only four to six rows apart, and wider terraces weren't tried. That, the slab's thinness and its k-mesh can each move a small value by a large part of itself. An Ehrlich–Schwoebel barrier is the descent's saddle less that of the terrace's hop. Against 5 measured barriers along steps, r²SCAN+rVV10's median error is 35% (0.27 eV), and against 10 measured Ehrlich–Schwoebel barriers it is 0.15 eV (120% of their mean size), with 0.68 eV the worst. PBEsol's are 39% and 136%, and RPBE's 30% and 98%. Always guessing the median measured value would err by 18% and 0.05 eV (44%), so both miss our marks. It was noticed afterwards that one measured descent probably counts from a trap at the step's brink. Counted so, r²SCAN+rVV10's median error falls to 0.10 eV (85%), which still misses. Real steps have kinks, at which descent can be easier."], "members": [{"member": "a B step (with a triangular microfacet) of Ni(111)", "RPBE": 0.155, "r²SCAN+rVV10": 0.21}, {"member": "a close-packed step of Ni(100)", "RPBE": 0.113, "r²SCAN+rVV10": 0.242}, {"member": "an A step (with a square microfacet) of Ni(111)", "RPBE": 0.307, "r²SCAN+rVV10": 0.346}], "agreement": {"margin": 0.02, "r²SCAN+rVV10 against RPBE": {"on_each_member's_sign": {"agree": 3, "disagree": 0}, "on_each_pair's_order": {"agree": 2, "disagree": 1}, "mean_difference": 0.0743, "mean_absolute_difference_as_percent_of_the_mean_size": 38.8, "mean_absolute_difference_in_changes_between_members_as_percent_of_their_mean_size": 46.4}}}, {"quantity": "energy at the step's foot, from the terrace, in eV", "methods_and_checks": ["Plane-wave PAW in the DFT code. Sites and paths were searched on a learned potential that was corrected to each member's first method, and were converged in every semilocal one, while any hybrid's values are single points. The steps lie only four to six rows apart, and wider terraces weren't tried. That, the slab's thinness and its k-mesh can each move a small value by a large part of itself. It is negative where the step's foot binds the adatom more strongly than the terrace does. It wasn't checked against measurements."], "members": [{"member": "a B step (with a triangular microfacet) of Ni(111)", "RPBE": -0.656, "r²SCAN+rVV10": -0.862}, {"member": "a close-packed step of Ni(100)", "RPBE": -0.352, "r²SCAN+rVV10": -0.385}, {"member": "an A step (with a square microfacet) of Ni(111)", "RPBE": -0.807, "r²SCAN+rVV10": -1.018}], "agreement": {"margin": 0.02, "r²SCAN+rVV10 against RPBE": {"on_each_member's_sign": {"agree": 3, "disagree": 0}, "on_each_pair's_order": {"agree": 3, "disagree": 0}, "mean_difference": -0.15, "mean_absolute_difference_as_percent_of_the_mean_size": 24.8, "mean_absolute_difference_in_changes_between_members_as_percent_of_their_mean_size": 39.1}}}, {"quantity": "adsorption energy at the step's foot, in eV", "methods_and_checks": ["Plane-wave PAW in the DFT code. Sites and paths were searched on a learned potential that was corrected to each member's first method, and were converged in every semilocal one, while any hybrid's values are single points. The steps lie only four to six rows apart, and wider terraces weren't tried. That, the slab's thinness and its k-mesh can each move a small value by a large part of itself. An adsorption energy is from the clean slab and the free atom, and is negative where the atom binds. Against 26 measured adsorption energies of metal atoms, nearly all on metals, r²SCAN+rVV10's median error is 26% (0.53 eV; always guessing the measured median gives 15%), and it binds too strongly in 21. That misses our mark of 10%."], "members": [{"member": "a B step (with a triangular microfacet) of Ni(111)", "RPBE": -3.718, "r²SCAN+rVV10": -4.336}, {"member": "a close-packed step of Ni(100)", "RPBE": -3.874, "r²SCAN+rVV10": -4.54}, {"member": "an A step (with a square microfacet) of Ni(111)", "RPBE": -3.874, "r²SCAN+rVV10": -4.57}], "agreement": {"margin": 0.02, "r²SCAN+rVV10 against RPBE": {"on_each_member's_sign": {"agree": 3, "disagree": 0}, "on_each_pair's_order": {"agree": 2, "disagree": 0, "too_close_to_tell": 1}, "mean_difference": -0.66, "mean_absolute_difference_as_percent_of_the_mean_size": 17.3, "mean_absolute_difference_in_changes_between_members_as_percent_of_their_mean_size": 50.0}}}]}